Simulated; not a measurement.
{"formula": "BiInS2", "space_group": "P2_1/m", "property": "spin–orbit splittings at the band edges", "method": {"name": "r²SCAN with spin–orbit coupling", "program": "dft", "known_error": "In our tests on 11 semiconductors with no atom heavier than tellurium, r²SCAN's split-off energies were typically 5% under the measured ones (in Carrier and Wei, arXiv:cond-mat/0403409), while its gaps are usually too narrow, and its spin splittings have had only one test against measurement (Sakano et al., arXiv:1205.3005)."}, "notes": ["The bands, and so the gap, were made self-consistent with spin–orbit coupling, with no atom moved.", "The crystal has an inversion, which with time reversal keeps every level twofold, so no band's spins are split.", "Coordinates of k are in the reciprocal axes of the conventional cell.", "The remaining notes are on the crystal's structure and ground state.", "The ground state's two gaps alone don't show whether spin–orbit coupling has inverted the bands.", "Without spin–orbit coupling, the gap in r²SCAN+rVV10 of a compound of Pb, Bi or Po can be far wider than the real one, as it is in PbTe and Bi₂Te₃.", "With spin–orbit coupling a gap in r²SCAN+rVV10 is usually too narrow, unless the bands are inverted, so it needn't be nearer the real one than the gap without."], "caution": "Some of these results are doubtful; see the notes after them.", "structure": {"cell": {"a": 6.409, "b": 3.901, "c": 9.163, "beta": 105.32}, "sites": [["Bi", "2e", 0.0618, 0.25, 0.319], ["In", "2e", 0.4239, 0.25, 0.1584], ["S", "2e", 0.3115, 0.25, 0.8532], ["S", "2e", 0.7369, 0.25, 0.5106]], "relaxed_in": "r²SCAN+rVV10", "starting_structure": "a calculated one from the Alexandria database"}, "values": {"r²SCAN_gap_without_the_coupling_eV": 0.63, "r²SCAN_gap_with_the_coupling_eV": 0.39, "valence_top_at": "near k = (0.01, 0.12, −0.5)", "conduction_bottom_at": "near k = (0.05, 0, −0.5)", "valence_spin_splitting_meV": 0, "valence_spin_splitting_coefficient_α_eV_Å": 0, "conduction_spin_splitting_meV": 0, "conduction_spin_splitting_coefficient_α_eV_Å": 0}, "ground_state": {"method": "r²SCAN+rVV10", "program": "dft", "energy_above_hull_meV_per_atom": 158, "magnetic_order": "none"}, "notes_on_the_results": {"notes": ["In so narrow a gap the coupling may have inverted the bands, which this calculation doesn't check.", "Without the coupling, neither edge is a threefold level that lies clear of the other bands, so no split-off energy is given.", "The remaining notes are on the crystal's structure and ground state.", "Another structure of this formula, one from Alexandria in space group P2_1/m too but with its atoms arranged differently, lies 129 meV per atom below the crystal."]}, "run_times": {"this_property": ["r²SCAN single point, 2 runs (8 atoms): 8 s (48 k-points) and 12 s (168 k-points) on 4 vCPUs (AMD EPYC).", "r²SCAN single point with band energies (8 atoms, 96 k-points, bands at 181 k-points): 11 s on 16 vCPUs (AMD EPYC).", "r²SCAN single point with band energies, 2 runs (8 atoms, 96 k-points): 13 s (bands at 48 k-points) and 15 s (bands at 50 k-points) on 4 vCPUs (AMD EPYC).", "r²SCAN+SOC single point with band energies (8 atoms, 72 k-points, with a search for the band edges over many further k-points): 18 s on 16 vCPUs (AMD EPYC).", "Together these used 11 vCPU-minutes."]}}